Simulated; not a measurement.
{"formula": "C12H14Cl4N2Pt", "space_group": "P-1", "property": "band gap", "method": {"name": "HSE06, without phonons or spin–orbit coupling, but for the values that name the coupling", "program": "dft", "known_error": ""}, "notes": ["If this gap lies between the filled and the empty d levels of Pt, excitations within that shell can absorb light far below it.", "The change that spin–orbit coupling makes to the gap is from HSE06 made self-consistent with it.", "Coordinates of k are in the reciprocal axes of the conventional cell."], "values": {"band_gap_eV": 3.29, "gap_type": "indirect, but nearly direct", "valence_top_at": "zone-boundary point k = (0, 0.5, −0.5)", "conduction_bottom_at": "Γ", "least_direct_gap_eV": 3.31, "least_direct_gap_at": "Γ", "band_gap_with_spin_orbit_eV": 3.01, "least_direct_gap_with_spin_orbit_eV": 3.03}, "structure": {"cell": {"a": 6.965, "b": 7.363, "c": 8.014, "alpha": 96.44, "beta": 112.04, "gamma": 106.03}, "sites": [["N", "2i", 0.2624, 0.7641, 0.749], ["H", "2i", 0.0791, 0.5707, 0.1507], ["H", "2i", 0.1917, 0.9016, 0.5338], ["H", "2i", 0.2132, 0.2582, 0.58], ["H", "2i", 0.3237, 0.6152, 0.9547], ["H", "2i", 0.4288, 0.8384, 0.7941], ["H", "2i", 0.4437, 0.4735, 0.2919], ["H", "2i", 0.4528, 0.6777, 0.4336], ["Pt", "1a", 0, 0, 0], ["C", "2i", 0.026, 0.4614, 0.219], ["C", "2i", 0.1034, 0.2908, 0.46], ["C", "2i", 0.1205, 0.8008, 0.601], ["C", "2i", 0.1811, 0.4222, 0.3675], ["C", "2i", 0.1953, 0.6358, 0.8392], ["C", "2i", 0.4203, 0.5206, 0.4159], ["Cl", "2i", 0.2524, 0.2099, 0.9254], ["Cl", "2i", 0.2895, 0.9715, 0.2477]], "relaxed_in": "r²SCAN+rVV10", "starting_structure": "a measured one from the Crystallography Open Database"}, "ground_state": {"method": "r²SCAN+rVV10", "program": "dft", "energy_above_hull_meV_per_atom": 154, "band_gap_eV": 2.19, "band_gap_with_spin_orbit_eV": 1.92, "magnetic_order": "none"}, "run_times": {"this_property": ["HSE06 single point with band energies, 2 runs (33 atoms): 14 s (12 k-points, bands at 2 k-points) and 28 s (36 k-points, bands at 7 k-points) on 16 vCPUs (AMD EPYC).", "HSE06+SOC single point with band energies (33 atoms, 12 k-points, bands at 2 k-points): 1.7 min on 16 vCPUs (AMD EPYC).", "Together these used 39 vCPU-minutes."]}}